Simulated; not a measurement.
{"formula": "TmScGe2O7", "space_group": "C2", "property": "relaxed structure and formation energy", "method": {"name": "r²SCAN", "program": "our DFT code", "known_error": "On compounds of trivalent lanthanides with 4f in the core in our tests, it missed measured volumes by 1.5% and five formation enthalpies by 0.1 eV per atom on average. Its competing phases and elements may have used any of our builds. Put on one zero, their energies agreed within 0.13 meV per atom in nine of ten, but about one magnetic run in fifty ended in another state."}, "notes": ["A learned potential took the relaxation's first steps, and DFT finished it. No distortion of lower symmetry was looked for, except any that an order of spins or orbitals brings, so the crystal may be unstable against one.", "The hull is built from a list of measured and predicted phases of these elements, in the same method. Most of those were relaxed by a learned potential and then loosely by DFT, which in a few left the potential's cell as it was.", "A label such as O1 counts that element's sites, in the structure's order.", "Our list of phases has no other structure of this formula, so none was compared.", "Tm is calculated as trivalent, with its 4f electrons held in the core, so their moment and levels are left out. Its PAW file is pslibrary's, regenerated with an added f projector that was set by agreement with VASP.", "Holding 4f in the core leaves false steps in formation energy from one lanthanide to the next. In our tests against measurement, and relative to La₂O₃, the sesquioxides in plain r²SCAN are bound too weakly by 0.4 eV for each Pr, 0.25 for Nd and 0.1 for Sm, and too strongly by up to 0.1 for Tb to Er and 0.2 for Tm. Gd's and Lu's, with 4f in the valence, are 0.15 and 0.2 too weak on that scale. The steps are smaller in alloys. The energy above the hull mostly cancels these steps. A frozen 4f shell overstates the lanthanides' contraction. In our r²SCAN tests against measured cells, insulators' volumes were typically 2% too large with Pr or Nd and 1 to 2% too small with Dy to Tm, against 0.5% too large with Y, La or Lu. Tm's empty 4f level may really lie below the conduction band, and narrow the gap.", "The gap in r²SCAN is usually too narrow, unless a real 4f level lies inside it."], "structure": {"cell": {"a": 6.745, "b": 8.794, "c": 4.895, "beta": 101.86}, "sites": [["Tm", "2a", 0, 0, 0], ["Sc", "2a", 0, 0.6124, 0], ["Ge", "4c", 0.23, 0.2964, 0.4107], ["O", "2b", 0, 0.2446, 0.5], ["O", "4c", 0.0985, 0.8038, 0.2698], ["O", "4c", 0.2199, 0.4629, 0.2137], ["O", "4c", 0.2429, 0.6377, 0.795]], "relaxed_in": "r²SCAN", "before_relaxation": {"source": "a calculated one from the Alexandria database", "space_group": "C2", "cell": {"a": 6.793, "b": 8.918, "c": 4.946, "beta": 102.02}, "sites": [["Tm", "2a", 0, 0, 0], ["Sc", "2a", 0, 0.6139, 0], ["Ge", "4c", 0.2293, 0.298, 0.4083], ["O", "2b", 0, 0.2449, 0.5], ["O", "4c", 0.0978, 0.8051, 0.2708], ["O", "4c", 0.219, 0.4644, 0.2118], ["O", "4c", 0.2443, 0.6396, 0.7981]]}}, "values": {"formation_energy_eV_per_atom": -2.829, "energy_above_hull_meV_per_atom": 15, "band_gap_eV": 4.85, "gap_is_direct": true, "least_direct_gap_eV": 4.85, "density_g_per_cm3": 5.51, "volume_Å3_per_atom": 12.91, "magnetic_order_without_4f_moments": "none", "dimensions_of_bonding": 3, "is_polar": true, "nearest_neighbours_Å": {"Ge–O": 1.74, "Sc–O": 2.09, "Tm–O": 2.18}, "neighbours": {"Tm": "6 O (2 at 2.18, 2 at 2.19 and 2 at 2.36 Å)", "Sc": "6 O (2 at 2.09, 2 at 2.10 and 2 at 2.16 Å)", "Ge": "4 O (1 at 1.74, 2 at 1.75 and 1 at 1.76 Å) [GeO₄ tetrahedron, angles 98 to 115°]", "O1": "2 Ge at 1.76 Å (150° apart)", "O2, O3 and O4": "1 Ge at 1.74 to 1.75 Å, 1 Sc at 2.09 to 2.16 Å and 1 Tm at 2.18 to 2.36 Å"}, "shortest_distances_of_other_pairs_Å": {"Sc–Ge": 3.39, "Ge–Ge": 3.39, "Tm–Sc": 3.41, "Tm–Ge": 3.46}, "lowest_mixture_of_other_formulas": [{"formula": "Sc2Ge2O7", "space_group": "Fd-3m", "share_of_atoms": 0.5, "formation_energy_eV_per_atom": -2.771, "structure_is_from": "the Materials Project"}, {"formula": "Tm2Ge2O7", "space_group": "Fd-3m", "share_of_atoms": 0.5, "formation_energy_eV_per_atom": -2.918, "structure_is_by_analogy": true}], "energy_above_that_mixture_meV_per_atom": 15}, "notes_on_the_results": {"notes": ["Through its 6 O, Tm shares edges with 3 Sc, and corners with 6 Ge. Through its 6 O, Sc shares edges with 3 Tm, and corners with 6 Ge. Through its 4 O, Ge shares corners with 3 Tm, 3 Sc and 1 Ge (Ge–O–Ge 150°).", "The formation energy is relative to hcp Tm (taken without spin, though weak 5d moments would lower that metal by about 25 meV per atom in r²SCAN with 4f frozen), hcp Sc (ferromagnetic in r²SCAN, unlike the real metal; the moments lower that metal by about 40 meV per Sc atom), diamond Ge and O₂ molecules.", "The Tm₂Ge₂O₇ in the mixture lies 19 meV per atom below a measured form, which is in space group P4_12_12 (COD 1563637).", "No moments survive from a start with parallel spins.", "The band gap is direct, at Γ."]}, "run_times": {"relaxation_and_ground_state": ["The learned potential PET-OMat, first guess at the structure, which DFT may not use (11 atoms): 6 s on 4 vCPUs (Intel Xeon).", "Our DFT code, r²SCAN single point, 2 runs (11 atoms): 25 s (75 k-points, spin-polarised) and 35 s (288 k-points) on 4 vCPUs (Intel Xeon).", "Our DFT code, r²SCAN relaxation (11 atoms, 75 k-points, 5 steps): 22 s on 4 vCPUs (Intel Xeon).", "Our DFT code, r²SCAN single point with band energies (11 atoms, 75 k-points, bands at 129 k-points): 12 s on 16 vCPUs (Intel Xeon).", "Our DFT code, r²SCAN single point with band energies (11 atoms, 75 k-points, bands at 5 k-points): 8 s on 4 vCPUs (Intel Xeon).", "Together these used 9.6 vCPU-minutes."]}}